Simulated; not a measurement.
{"formula": "PbZnO3", "space_group": "R3c", "property": "quasiparticle band gap", "method": {"name": "G₀W₀ from HSE06 with the DFT code's correction for the incomplete basis and the self-energy's off-diagonal terms, without phonons or spin–orbit coupling, but for the values that name the coupling", "program": "The DFT code, with the basis correction and the off-diagonal terms from", "known_error": "In our tests on 8 compounds of Zn, G₀W₀ from HSE06 with the basis correction and the self-energy's diagonal alone missed 4 measured band gaps by 0.7 eV on average (by 21% in the median) and by 1.1 at worst, and was always too wide. It lay from 0.38 eV above to 1.57 eV above the 4 measured optical gaps, which excitons can lower, and differed from them by 25% in the median. Spin–orbit coupling was left out of those tests. This record also has the off-diagonal terms, which usually narrow the gaps of Zn's oxides. With them, we have no test against measurement on like compounds. In our tests on nine simple compounds of Tl, Pb or Bi, with an extrapolated basis, G₀W₀ from r²SCAN was 0.3 eV too wide on average with spin–orbit coupling, and a start from HSE06 adds about 0.25 eV."}, "notes": ["For the gap with spin–orbit coupling, each band edge is moved as the coupling moves it in r²SCAN.", "Coordinates of k are in the reciprocal axes of the conventional cell."], "caution": "Some of these results are doubtful; see the notes after them.", "values": {"band_gap_eV": 1.75, "gap_type": "direct, or nearly so", "valence_top_at": "Γ", "conduction_bottom_at": "Γ", "least_direct_gap_eV": 1.75, "numerical_error_eV": 0.25, "quasiparticle_weight_at_valence_top": 0.76, "quasiparticle_weight_at_conduction_bottom": 0.81, "gap_between_the_same_states_in_HSE06_eV": 1.17, "gap_between_the_same_states_with_bare_exchange_eV": 8.2, "band_gap_with_spin_orbit_eV": 1.75, "least_direct_gap_with_spin_orbit_eV": 1.75}, "structure": {"cell": {"a": 5.429, "c": 14.352}, "sites": [["Pb", "6a", 0, 0, 0], ["Zn", "6a", 0, 0, 0.218], ["O", "18b", 0.042, 0.3595, 0.2749]], "relaxed_in": "r²SCAN", "starting_structure": "a calculated one from the Materials Project"}, "ground_state": {"method": "r²SCAN", "program": "dft", "energy_above_hull_meV_per_atom": 12, "band_gap_eV": 0.22, "band_gap_with_spin_orbit_eV": 0.22, "magnetic_order": "none"}, "notes_on_the_results": {"notes": ["Other k-points, in another valley or along a flat band, lie so near an edge in energy that whether the gap is direct is too close to tell. Taken at face value, the valence band is 0.02 eV lower at a point near k = (0.06, 0.12, 0.5) than at Γ.", "On 128 k-points, with the screening and the empty bands cut off at 100 eV, G₀W₀'s gap is an unconverged 1.52 eV between the two states that form the edges with the basis correction, but before the bands mix. Extrapolating the mesh, from 64 and 128 points, changes that by −0.01 eV. The DFT code's own correction for the incomplete basis, taken from two further runs on that finer mesh, one without it and one with it and with the program's own choice of bands and screening cutoff, changes it by +0.27 eV. The self-energy's off-diagonal terms, which let the bands mix, are from one more run on that mesh, and change the gap by −0.03 eV. The numerical error is about ±0.25 eV, mostly from the basis. The basis's share of that error isn't measured for this crystal, but is taken as 40% of the correction, and at least 0.25 eV. That of the mixing isn't estimated, and is left out.", "Where HSE06 mixes Zn's filled 3d levels into the valence top, the off-diagonal terms can undo part of that and raise the top, though no second code has checked by how much.", "The weights Z, the gaps between the same states and any remark on the bands' order are for the states before they mix.", "The compact d levels of Zn converge very slowly with the basis in GW, so where they form a band edge, the gap rests on the DFT code's correction for that basis, and may be off by a few tenths of an eV. Its accuracy isn't established for Zn, where the error may be larger.", "Spin–orbit coupling changes r²SCAN's gap by under 0.02 eV.", "With the coupling, r²SCAN's least direct gap is 0.22 eV. Its bands are taken not to be inverted, since the states on the gap's two sides don't exchange their weights on the elements.", "The quasiparticle equation is linearised, but for the off-diagonal terms' effect, which is the difference between its roots with and without them. The weights Z are from the runs without the basis correction.", "The DFT code gives the quasiparticle levels and their correction for the basis, and our own scripts extrapolate them in k-points and interpolate them onto a denser mesh of k-points."]}, "run_times": {"this_property": ["G₀W₀@HSE06 quasiparticle energies with their ground state, 2 runs (10 atoms, 321 bands, 100 eV screening cutoff): 46 s (4×4×4 k-mesh) and 53 s (128 k-points) on 16 vCPUs (Intel Xeon).", "G₀W₀@HSE06 quasiparticle energies without the basis correction, with their ground state (10 atoms, 128 k-points, 321 bands, 100 eV screening cutoff): 5.8 min on 4 vCPUs (Intel Xeon).", "G₀W₀@HSE06 quasiparticle energies with the basis correction, with their ground state (10 atoms, 128 k-points, 217 bands, 100 eV screening cutoff): 6.8 min on 4 vCPUs (Intel Xeon).", "G₀W₀@HSE06 quasiparticle energies with the basis correction and off-diagonal terms, with their ground state (10 atoms, 128 k-points, 217 bands, 100 eV screening cutoff): 3.9 min on 4 vCPUs (Intel Xeon).", "r²SCAN+SOC single point with band energies, 2 runs (10 atoms, 5×5×5 k-mesh): 12 s (with a search for the band edges over many further k-points) and 14 s (bands at 9 k-points) on 16 vCPUs (Intel Xeon).", "r²SCAN single point with band energies (10 atoms, 5×5×5 k-mesh, bands at 9 k-points): 16 s on 4 vCPUs (Intel Xeon).", "Together these used 1.7 vCPU-hours."]}}